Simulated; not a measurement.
{"formula": "Tl2AgIrCl6", "space_group": "Fm-3m", "property": "Bader charges", "method": {"name": "r²SCAN+rVV10, with Bader's analysis of the density", "program": "our DFT code", "known_error": "In our tests on over 100 crystals, our DFT code's and VASP's mean charges of an element differed by 0.01 e in the median, and by about 0.3 e at most, in perchlorates, where our DFT code's match a calculation with all the electrons."}, "notes": ["A Bader charge is not an oxidation state: in a salt it's usually smaller, and in an alloy it also counts how the atoms share the space.", "Our own script averages the atoms' charges, and gives any maximum of the density on a bond between two like atoms of a non-metal or metalloid to those atoms.", "The values leave out spin–orbit coupling.", "The remaining notes are on the crystal's structure and ground state.", "r²SCAN+rVV10 puts Cu's and Ag's filled d levels too high, so such a compound's gap is typically 1 to 2 eV too narrow, and can close.", "With spin–orbit coupling a gap in r²SCAN+rVV10 is usually too narrow, so it needn't be nearer the real one than the gap without."], "values": {"mean_charges_e": {"Tl": 0.8, "Ag": 0.72, "Ir": 1.03, "Cl": -0.56}, "mean_basin_volumes_Å3": {"Tl": 30.7, "Ag": 16.8, "Ir": 14.7, "Cl": 25.3}}, "structure": {"cell": {"a": 9.929}, "sites": [["Tl", "8c", 0.25, 0.25, 0.25], ["Ag", "4a", 0, 0, 0], ["Ir", "4b", 0.5, 0.5, 0.5], ["Cl", "24e", 0.2635, 0, 0]], "relaxed_in": "r²SCAN+rVV10", "starting_structure": "a calculated one from the Alexandria database"}, "ground_state": {"method": "r²SCAN+rVV10", "program": "our DFT code", "energy_above_hull_meV_per_atom": 18, "magnetic_order": "none"}, "run_times": {"this_property": ["Our DFT code, r²SCAN+rVV10 single point with Bader charges (10 atoms, 6×6×6 k-mesh): 20 s on 4 vCPUs (Intel Xeon)."]}}